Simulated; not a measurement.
{"formula": "CaMgS2", "space_group": "Cmcm", "property": "spin–orbit splittings at the band edges", "method": {"name": "r²SCAN with spin–orbit coupling", "program": "dft", "known_error": "In our tests on 11 semiconductors with no atom heavier than tellurium, r²SCAN's split-off energies were typically 5% under the measured ones (in Carrier and Wei, arXiv:cond-mat/0403409), while its gaps are usually too narrow, and its spin splittings have had only one test against measurement (Sakano et al., arXiv:1205.3005)."}, "notes": ["The bands, and so the gap, were made self-consistent with spin–orbit coupling, with no atom moved.", "The crystal has an inversion, which with time reversal keeps every level twofold, so no band's spins are split.", "Coordinates of k are in the reciprocal axes of the conventional cell.", "The remaining notes are on the crystal's structure and ground state.", "The gap in r²SCAN is typically 20 to 30% too narrow, by our tests."], "caution": "The crystal's structure or ground state is in some doubt; see the notes after the results.", "structure": {"cell": {"a": 4.065, "b": 15.87, "c": 5.525}, "sites": [["Ca", "4c", 0, 0.1842, 0.25], ["Mg", "4c", 0, 0.42, 0.25], ["S", "4c", 0, 0.572, 0.25], ["S", "4c", 0, 0.8201, 0.25]], "relaxed_in": "r²SCAN", "starting_structure": "a calculated one from the Alexandria database"}, "values": {"r²SCAN_gap_without_the_coupling_eV": 3.38, "r²SCAN_gap_with_the_coupling_eV": 3.38, "valence_top_at": "Γ", "conduction_bottom_at": "near k = (0.44, 0, 0)", "valence_spin_splitting_meV": 0, "valence_spin_splitting_coefficient_α_eV_Å": 0, "conduction_spin_splitting_meV": 0, "conduction_spin_splitting_coefficient_α_eV_Å": 0}, "ground_state": {"method": "r²SCAN", "program": "dft", "energy_above_hull_meV_per_atom": 96, "magnetic_order": "none"}, "notes_on_the_results": {"notes": ["Without the coupling, neither edge is a threefold level that lies clear of the other bands, so no split-off energy is given.", "The remaining notes are on the crystal's structure and ground state.", "Another structure of this formula, one from the Materials Project in space group R-3m, lies 67 meV per atom below the crystal."]}, "run_times": {"this_property": ["r²SCAN+SOC single point with band energies (8 atoms, 48 k-points, with a search for the band edges over many further k-points): 8 s on 16 vCPUs (AMD EPYC)."]}}